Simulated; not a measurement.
{"formula": "ZnTe", "space_group": "F-43m", "property": "relaxed structure and ground state", "method": {"name": "OFR2", "program": "VASP 6.6.1", "in_general": "The crystal is relaxed with density functional theory in VASP, a plane-wave PAW code, using OFR2, a meta-GGA functional that takes the density's Laplacian in place of the orbitals' kinetic energy, with spin. DFT starts from a learned potential's guess (PET-MAD or PET-OMat) where that lies near the starting structure, and from the starting structure too where the guess goes far. A few collinear magnetic orders are tried wherever a moment survives, and the relaxation keeps the starting symmetry unless such an order lowers it. All this is at 0 K, for perfectly ordered crystals, without zero-point energy, spin–orbit coupling, a Hubbard U or long-range dispersion forces. VASP gives the energies, forces and stresses, and our own optimiser moves the atoms and the cell, with the stress corrected for the finite cutoff. In our tests 14 of 17 magnets with up to four atoms gave a result, for 4 to 38 core-hours each, and most larger ones hadn't after three hours on 16 CPUs. Its stress missed its energy's slope by enough to move the volumes of elemental H, Mn and Fe by 4 to 5%, and its forces on Zr were noisy by up to 0.08 eV/Å. Two elements that it doesn't take here converged in it to energies that seem too low by over 0.1 eV per atom, and a compound could do the same.", "caveats": ["Spin–orbit coupling, which is left out, may narrow this gap. In our tests on 257 tellurides, pooled over methods from PBE and r²SCAN to hybrids and G₀W₀, it took 0.2 eV off the gap in the median, and up to 0.6.", "In our tests this functional took one or more elements, which it isn't run on, to energies that seem too low by over 0.1 eV per atom. A compound could do the same."]}, "structure": {"cell": {"a": 6.058}, "sites": [["Zn", "4a", 0, 0, 0], ["Te", "4c", 0.25, 0.25, 0.25]], "relaxed_in": "OFR2", "starting_structure": "a measured one from the Crystallography Open Database", "before_relaxation": {"space_group": "F-43m", "cell": {"a": 6.079}, "sites": [["Zn", "4a", 0, 0, 0], ["Te", "4c", 0.25, 0.25, 0.25]]}}, "values": {"volume_Å3_per_atom": 27.79, "density_g_per_cm3": 5.77, "formation_energy_eV_per_atom": -0.493, "band_gap_eV": 1.55, "least_direct_gap_eV": 1.55, "magnetic_order": "none"}, "measured": ["Measured at an unlisted temperature: a = 6.089 Å (Juza et al., Zeitschrift für anorganische und allgemeine Chemie 285, 61, 1956; COD 1540181). The relaxed volume is 1.5% smaller.", "The calculation began from the structure of COD 1523214 (Baudour et al., Journal of Physics and Chemistry of Solids, 1989, doi:10.1016/0022-3697(89)90493-9)."], "notes_on_the_results": {"notes": ["Relaxed ZnTe: space group F-43m, 2 atoms in the primitive cell, 27.79 Å³ per atom, 5.77 g/cm³", "Neighbours: Zn has 4 Te at 2.62 Å [ZnTe₄ tetrahedron]. Te has 4 Zn at 2.62 Å.", "Formation energy: −0.493 eV per atom, from hcp Zn (space group P6_3/mmc) and trigonal Te (space group P3_121).", "Magnetism: no moments survive from a start with parallel spins.", "Band gap (OFR2): 1.55 eV, direct, at Γ. Spin–orbit coupling, which is left out, may narrow this gap. In our tests on 257 tellurides, pooled over methods from PBE and r²SCAN to hybrids and G₀W₀, it took 0.2 eV off the gap in the median, and up to 0.6."]}, "run_times": {"this_calculation": ["VASP, OFR2 single point, 2 runs (2 atoms): 18 s (5×5×5 k-mesh, spin-polarised, light settings) and 24 s (7×7×7 k-mesh) on 4 vCPUs (Intel Xeon).", "The learned potential PET-OMat, finite-difference Hessian to precondition DFT's relaxation (2 atoms): 9 s on 4 vCPUs (AMD EPYC).", "VASP, OFR2 relaxation (2 atoms, 5×5×5 k-mesh, 3 steps): 52 s on 4 vCPUs (Intel Xeon).", "VASP, OFR2 single point with band energies (2 atoms, 6×6×6 k-mesh, bands at 54 k-points): 43 s on 4 vCPUs (Intel Xeon).", "Together these used 9.7 vCPU-minutes."]}}